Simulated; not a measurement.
{"formula": "SrAg10Zn2", "space_group": "Fmmm", "property": "plasma frequency and Fermi velocity", "method": {"name": "r²SCAN", "program": "The DFT code and BoltzTraP2 26.3.1", "known_error": "In our tests on 28 metals, its plasma frequencies missed the measured ones by 13% in the median and were mostly too high, most of all in the magnets Fe and FeSn, at 1.7 and 2.6 times the measured."}, "notes": ["BoltzTraP2 interpolated the bands from 2835 irreducible k-points. The sums over the Fermi surface are at 300 K, without spin–orbit coupling. The plasma frequency is Drude's, unscreened. All electrons are taken to have one mean free path λ, which isn't calculated. Correlations that make electrons heavier are left out."], "structure": {"cell": {"a": 5.379, "b": 13.266, "c": 13.572}, "sites": [["Sr", "4a", 0, 0, 0], ["Ag", "8e", 0.25, 0.25, 0], ["Ag", "16m", 0, 0.1085, 0.3842], ["Ag", "16m", 0, 0.1737, 0.1781], ["Zn", "8d", 0.25, 0, 0.25]], "relaxed_in": "r²SCAN", "starting_structure": "a calculated one from the Alexandria database"}, "values": {"plasma_frequency_eV": 5.57, "rms_fermi_velocity_1e5_m_per_s": 8.68, "resistivity_times_mean_free_path_1e-16_ohm_m2": 14.5, "lowest_plasma_frequency_eV": 5.26, "highest_plasma_frequency_eV": 5.97, "resistivity_times_mean_free_path_along_best_axis_1e-16_ohm_m2": 12.9, "resistivity_times_mean_free_path_along_worst_axis_1e-16_ohm_m2": 15.5}, "ground_state": {"method": "r²SCAN", "program": "dft", "energy_above_hull_meV_per_atom": 11, "magnetic_order": "none"}, "notes_on_the_results": {"notes": ["The plasma frequency is 5.97 eV along b, 5.47 along c and 5.26 along a, with a root mean square of 5.57. On their own k-mesh, these sums have 0.29 states per eV and atom at the Fermi level.", "The resistivity times λ is 12.9 × 10⁻¹⁶ Ω m² along b, 15.3 along c and 15.5 along a, with a harmonic mean of 14.5."]}, "run_times": {"this_property": ["r²SCAN single point with band energies, 13 runs (13 atoms, 180 k-points): from 19 s (bands at 69 k-points) to 61 s (bands at 709 k-points) on 16 vCPUs (Intel Xeon), summing to 9.1 min.", "BoltzTraP2, band interpolation and Boltzmann transport, 5 runs (13 atoms): from 7 s (6 bands, 69 irreducible k-points) to 55 s (7 bands, 2,835 irreducible k-points) on 4 vCPUs (AMD EPYC), summing to 1.7 min.", "Together these used 2.5 vCPU-hours."]}}